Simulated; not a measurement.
{"material": "amorphous Si₈₀Al₂₀ oxynitride with 71% N", "nominal_atomic_percent": {"Al": 8.33, "N": 41.44, "O": 16.93, "Si": 33.3}, "how_its_cells_were_made": "The learned potential PET-MAD-S 1.6 cooled 6 melts of about 102 atoms (starting temperature 3700 to 4100 K) at 81 to 90 K/ps, with its pressure corrected to DFT's, to 45% of their starting temperature, and then to 300 K in a few ps. VASP, in r²SCAN+rVV10 without spin, then relaxed each glass's atoms and volume at 0 K. Springs kept the hot anions from pairing. So fast a quench leaves more disorder than a real glass has, and the composition may really crystallise or unmix.", "cell": "Number 4 of 6. One cell's values scatter about the glass's.", "atoms_in_the_cell": {"Al": 9, "N": 41, "O": 18, "Si": 33}, "structure": {"method": "A learned potential's quench, last relaxed in r²SCAN+rVV10 by our DFT code.", "cubic_cell_side_angstrom": 10.459, "positions_angstrom": {"Al": [[0.96, 9.71, 0.5], [3.86, 10.24, 10.2], [4.47, 4.64, 3.63], [5.65, 9.85, 2.32], [1.26, 5.12, 2.98], [0.5, 2.77, 6.88], [9.47, 9.3, 6.28], [1.4, 7.76, 8.35], [0.33, 6.06, 5.73]], "N": [[7.19, 10.4, 3.18], [10.46, 4.66, 7.03], [0.47, 7.65, 6.61], [8.29, 7.02, 2.35], [1.63, 2.71, 0.81], [9.54, 1.76, 2.1], [6.84, 8.56, 9.2], [5.72, 7.28, 6.92], [9.32, 9.15, 8.22], [6.65, 6.98, 4.22], [5.53, 4.63, 7.77], [5.75, 5.37, 2.21], [5.57, 0.11, 0.48], [9.68, 1.52, 7.38], [5.79, 2.57, 9.58], [8.09, 6.32, 8.02], [8.49, 4.62, 0.94], [8.13, 9.72, 0.87], [1.65, 6.06, 4.46], [10.26, 5.26, 9.41], [9.23, 5.84, 4.79], [5.55, 9.24, 5.0], [2.18, 9.26, 7.56], [0.58, 6.02, 1.51], [7.03, 4.8, 5.86], [0.3, 0.62, 9.83], [7.85, 4.07, 3.25], [4.61, 3.42, 5.11], [4.28, 6.65, 4.14], [4.2, 2.21, 1.5], [8.07, 0.12, 5.88], [7.21, 2.01, 1.43], [2.28, 6.0, 8.44], [6.8, 2.27, 6.94], [2.81, 8.77, 4.93], [3.7, 0.7, 6.13], [1.39, 8.14, 10.16], [3.76, 4.26, 10.04], [7.84, 0.85, 9.19], [1.36, 3.06, 8.54], [2.66, 10.29, 1.05]], "O": [[2.31, 7.81, 2.49], [1.89, 2.74, 5.78], [0.42, 10.03, 5.52], [3.11, 6.37, 0.7], [3.0, 0.92, 9.06], [3.92, 2.78, 7.57], [4.66, 6.98, 9.31], [8.94, 2.92, 5.34], [10.33, 8.97, 1.77], [4.54, 9.56, 8.53], [3.02, 4.39, 2.49], [8.23, 3.65, 8.66], [1.86, 1.42, 3.08], [8.51, 8.52, 4.83], [0.41, 3.65, 3.12], [4.21, 0.19, 3.3], [8.98, 7.29, 10.41], [5.34, 8.21, 2.0]], "Si": [[8.32, 7.06, 4.1], [5.52, 6.9, 2.89], [3.29, 10.45, 7.67], [5.41, 8.08, 8.43], [7.21, 2.35, 8.62], [6.63, 5.81, 7.21], [8.94, 8.28, 1.35], [1.41, 1.9, 9.71], [5.88, 3.61, 6.33], [8.34, 4.38, 4.83], [9.48, 0.41, 8.68], [8.42, 3.14, 1.92], [7.48, 5.37, 2.14], [1.47, 8.95, 6.05], [1.12, 4.74, 8.46], [4.01, 9.99, 4.88], [3.13, 0.93, 2.19], [8.18, 0.65, 1.96], [9.78, 5.66, 0.48], [3.17, 3.53, 1.04], [7.24, 9.78, 4.72], [1.75, 7.19, 1.06], [8.39, 7.86, 8.83], [3.45, 5.94, 9.66], [9.13, 4.92, 8.21], [0.71, 2.31, 2.3], [2.64, 7.32, 3.99], [4.68, 3.58, 8.78], [3.44, 2.47, 6.03], [5.7, 1.89, 0.68], [8.34, 1.69, 6.3], [5.45, 7.53, 5.26], [7.05, 10.05, 10.05]]}}, "density": {"method": "The volume that VASP's r²SCAN+rVV10 gave after the learned potential's quench.", "known_error": "It was 4% from the measured density (root mean square) in 45 oxide glasses and dense films.", "g_per_cm3": 2.95}, "thermal_conductivity": {"method": "Calculated by the harmonic theory of Allen and Feldman, in r²SCAN+rVV10 without spin, by our plane-wave PAW DFT code. That relaxed the cell's atoms again at its volume, to 0.003 eV/Å, and found its force constants by perturbation theory, at 500 eV and Γ. They were interpolated to 4×4×4 wavevectors, with the long-ranged forces of the Born charges. A mode's diffusivity sums its couplings to the others by the heat flux, and we gave that sum's delta function a Gaussian's standard deviation of 1.7 meV, which is four spacings of the lower half of the modes. The modes have Bose–Einstein statistics, and the structure is frozen at every temperature. Anharmonicity, the long free paths of sound waves, any electrons' heat and a film's interfaces are left out.", "known_error": "It usually reads low, and it failed its check on films. For about 55 bulk oxide glasses at room temperature, it gave a median 0.8 of the measured value, and 0.65 to 1.1 for eight in ten. About a quarter of those were measured as diffusivities, which we multiplied by our own heat capacities. For 19 oxide and nitride films the median was 0.8 too, but that range was 0.5 to 1.6, and it predicted the changes between one laboratory's films no better than assuming none. In–Zn and In–Ga–Zn oxides read 0.45 to 0.75, and no oxide of Hf or Zr could be checked. Other temperatures are nearly unchecked, and the cold values can be much lower still, as Si₃N₄'s was at 100 K.", "cautions": ["Some of these results are doubtful; see the notes after them."], "at_300_k_w_per_m_k": 1.33, "along_x_y_and_z_at_300_k_w_per_m_k": [1.35, 1.47, 1.18], "by_temperature_w_per_m_k": {"100 K": 0.493, "150 K": 0.797, "200 K": 1.03, "250 K": 1.2, "300 K": 1.33, "400 K": 1.51, "500 K": 1.61, "600 K": 1.68}, "notes_on_the_results": {"cautions": ["In this cell, halving or doubling the Gaussian changes the value at 100 K by 17%."]}}, "dielectric_response": {"method": "Perturbation theory in r²SCAN+rVV10 by our DFT code, on a shifted 2×2×2 mesh, with the ions' part from the harmonic modes at Γ. One soft mode can dominate that part in a cell.", "known_error": "These weren't themselves checked against measurements. In 356 oxide cells both constants were a median 2% above those of a method in VASP, whose static constant erred by about 25% against measured oxides. That one was 1.6 to 1.8 times too high for five of nine films with much La or Zr, and only 0.4 to 0.6 of the four highest measured constants, those of Nb₂O₅, SrTa₂O₆, LaLuO₃ and a bismuth borate.", "electronic_dielectric_constant": 3.58, "static_dielectric_constant": 7.78, "mean_born_charges_e": {"Al": 2.81, "N": -2.34, "O": -2.01, "Si": 3.23}}, "run_times": ["r²SCAN+rVV10 relaxation, perturbation theory with a field and Allen–Feldman sums in our DFT code (101 atoms): 348 s on 16 vCPUs (AMD EPYC)."]}